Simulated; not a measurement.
{"property": "segregation of a dopant, solute or vacancy to a planar fault", "host": "Ru", "host_structure": "fcc", "fault": "coherent twin boundary on (1 1 1)", "guest": "Pt on a site of Ru", "series": ["Guests on sites of Ru at the coherent twin boundary on (1 1 1) in fcc Ru"], "definition": "A segregation energy is that of the cell with the guest at a site, less that with it at the reference, 8.7 Å from the fault's middle. A negative one means that the fault binds the guest.", "method": "r²SCAN, with plane waves and PAW, in a fixed periodic cell of 192 sites, in which the faults lie 17 Å apart and the guest 9.3 Å from its images. The learned potential PET-MAD, which knows no charge, relaxed 15 starts, with the guest or its neighbours pushed off each site. r²SCAN relaxed every atom, from each ideal site, keeping each start's symmetry. The plane waves faded out smoothly about a cutoff of 570 eV, with Gaussian smearing of 0.2 eV, and energies are taken to zero width. It was relaxed on 4×4×1 k-points, and its energy is on 7×7×2. The DFT code's search for lower electronic states ran on each final structure, on the coarser mesh, and included magnetic ones. PBEsol and RPBE repeated the main sites as single points on r²SCAN's structures, at 360 and 360 eV. The structures were scaled by 0.996 for PBEsol and 1.012 for RPBE, which brings the pure host to that functional's own volume. There is no spin–orbit coupling, and no vibration or temperature. Neighbours are listed out to 3.27 Å, or to 1.22 times the nearest one's distance if that is more.", "known_errors": "No segregation energy has been checked directly. The changes that they imply in an intrinsic fault's energy missed their check against four measured alloys of Cu and Ag, with 5 to 10% of solute: all fell, as measured, but the median error was 75% (8 mJ/m²), and the three of Cu fell too far. Wider or longer cells, or denser k-meshes, moved the energies of ten substitutional solutes in nonmagnetic elemental metals by 0.005 eV (5%) on average, and at most by 0.02. Larger cells weren't tried in compounds. A search with three times the starts and no symmetry changed one of 13 cases drawn at random, none of them an interstitial, by over 0.01 eV. That was Ni in TiN, by 0.06, which can leave its site in several directions. A metal's expansion is an estimate, corrected by the finer mesh's stress and a guessed stiffness, and can differ by 0.05 Å from its relaxed structure's.", "doubts": ["Some of these results are doubtful; see the notes after them."], "segregation_energy_on_the_site_nearest_the_fault's_middle_eV": {"r2SCAN": 0.309, "PBEsol": 0.283, "RPBE": 0.281}, "agreement": "The methods agree on the sign. They span 0.028, or 10% of their mean size.", "lowest_site_near_the_fault": {"height_ang": -4.36, "segregation_energy_eV": {"r2SCAN": -0.03, "PBEsol": -0.031, "RPBE": -0.027}}, "sites": [{"height_ang": 0.0, "segregation_energy_eV": {"r2SCAN": 0.309, "PBEsol": 0.283, "RPBE": 0.281}, "r2SCAN": {"without_the_guest": {"stacking": "hexagonal", "neighbours_ang": "6 Ru at 2.638, 6 Ru at 2.677", "bader_charge_e": 0.01}, "neighbours_ang": "6 Ru at 2.687, 6 Ru at 2.697", "move_off_the_site_ang": 0.0, "bader_charge_e": -0.56, "segregation_on_the_coarser_mesh_eV": 0.323}}, {"height_ang": -2.14, "segregation_energy_eV": {"r2SCAN": 0.154, "PBEsol": 0.144, "RPBE": 0.141}, "r2SCAN": {"without_the_guest": {"stacking": "cubic", "neighbours_ang": "3 Ru at 2.638, 6 Ru at 2.677, 3 Ru at 2.709", "bader_charge_e": 0.0}, "neighbours_ang": "3 Ru at 2.683, 9 Ru at 2.713", "move_off_the_site_ang": 0.03, "bader_charge_e": -0.57, "segregation_on_the_coarser_mesh_eV": 0.166}}, {"height_ang": -4.36, "segregation_energy_eV": {"r2SCAN": -0.03, "PBEsol": -0.031, "RPBE": -0.027}, "r2SCAN": {"without_the_guest": {"stacking": "cubic", "neighbours_ang": "3 Ru at 2.661, 6 Ru at 2.677, 3 Ru at 2.709", "bader_charge_e": -0.01}, "neighbours_ang": "9 Ru at 2.709, 3 Ru at 2.728", "move_off_the_site_ang": 0.02, "bader_charge_e": -0.57, "segregation_on_the_coarser_mesh_eV": -0.026}}, {"height_ang": -6.53, "segregation_energy_eV": {"r2SCAN": 0.045}, "r2SCAN": {"without_the_guest": {"stacking": "cubic", "neighbours_ang": "3 Ru at 2.661, 6 Ru at 2.677, 3 Ru at 2.682", "bader_charge_e": 0.01}, "neighbours_ang": "3 Ru at 2.702, 9 Ru at 2.708", "move_off_the_site_ang": 0.01, "bader_charge_e": -0.56, "segregation_on_the_coarser_mesh_eV": 0.041}}, {"height_ang": -8.72, "role": "the reference", "stands_at_eV": 0.0, "r2SCAN": {"without_the_guest": {"stacking": "cubic", "neighbours_ang": "6 Ru at 2.677, 6 Ru at 2.682", "bader_charge_e": 0.0}, "neighbours_ang": "6 Ru at 2.708, 6 Ru at 2.714", "move_off_the_site_ang": 0.0, "bader_charge_e": -0.57}}], "change_in_the_fault's_energy_for_each_percent_of_those_sites_mJ_per_m2": {"about": "It's an estimate for dilute guests spread at random, with no segregation. One part sums the energies on the 5 atomic planes of Ru nearest the fault, and is uncertain by about 5.8, from the reference alone. The other is from the fault's own stress, as each per cent changes the lattice by +0.039%, taken as alike along all axes.", "r2SCAN": 12.8, "its_parts": {"from_the_sites": 14.4, "from_the_lattice": -1.5}}, "relaxation_volume_at_the_reference_from_the_cell's_pressure_r2SCAN_ang3": 1.6, "clean_fault_r2SCAN": {"energy_mJ_per_m2": -252, "expansion_along_the_normal_ang": -0.04, "volume_for_each_site_ang3": 13.53}, "perfect_crystal_r2SCAN": {"space_group": "Fm-3m (225)", "unstrained_cell_to_which_the_indices_refer": {"a_ang": 3.786, "b_ang": 3.786, "c_ang": 3.786, "alpha": 90.0, "beta": 90.0, "gamma": 90.0}, "bulk_modulus_at_fixed_shape_and_sites_GPa": 332}, "structures_r2SCAN": {"about": "The atoms are those nearest the guest, in Å from it, with z along the fault's normal.", "cell_ang": [[8.031, -4.636, 0.0], [0.0, 9.273, 0.0], [0.0, 0.0, 34.883]], "at_a_height_of_0.0_ang": ["Pt 0.000 0.000 0.000", "Ru 1.346 2.326 0.000", "Ru 2.687 0.003 0.000", "Ru -1.341 -2.329 0.000", "Ru 1.341 -2.329 0.000", "Ru -2.687 0.003 0.000", "Ru -1.346 2.326 0.000", "Ru -1.369 0.791 -2.185", "Ru -1.369 0.791 2.185", "Ru 0.000 -1.581 -2.185", "Ru 0.000 -1.581 2.185", "Ru 1.369 0.791 -2.185", "Ru 1.369 0.791 2.185", "Ru -2.680 -1.547 -2.141", "Ru -2.680 -1.547 2.141", "Ru 2.680 -1.547 -2.141", "Ru 2.680 -1.547 2.141", "Ru 0.000 3.095 -2.141", "Ru 0.000 3.095 2.141", "Ru 4.011 0.774 -2.140", "Ru 4.011 0.774 2.140", "Ru -2.676 3.086 -2.140", "Ru -2.676 3.086 2.140", "Ru -1.335 -3.861 -2.140", "Ru -1.335 -3.861 2.140", "Ru 1.335 -3.861 -2.140", "Ru 1.335 -3.861 2.140", "Ru 2.676 3.086 -2.140", "Ru 2.676 3.086 2.140", "Ru -4.011 0.774 -2.140"], "at_the_reference": ["Pt 0.000 0.000 0.000", "Ru 1.354 2.346 0.000", "Ru 2.708 0.000 0.000", "Ru -1.354 -2.346 0.000", "Ru 1.354 -2.346 0.000", "Ru -2.708 0.000 0.000", "Ru -1.354 2.346 0.000", "Ru 1.355 0.783 -2.218", "Ru -1.355 -0.783 2.218", "Ru 1.355 -0.783 2.218", "Ru 0.000 -1.565 -2.218", "Ru 0.000 1.565 2.218", "Ru -1.355 0.783 -2.218", "Ru 2.675 1.544 2.189", "Ru -2.675 -1.544 -2.189", "Ru 0.000 -3.088 2.189", "Ru 2.675 -1.544 -2.189", "Ru -2.675 1.544 2.189", "Ru 0.000 3.088 -2.189", "Ru 1.339 0.773 4.359", "Ru -1.339 -0.773 -4.359", "Ru 0.000 -1.546 4.359", "Ru 1.339 -0.773 -4.359", "Ru -1.339 0.773 4.359", "Ru 0.000 1.546 -4.359", "Ru 4.015 2.318 0.000", "Ru 0.000 4.636 0.000", "Ru 4.015 -2.318 0.000", "Ru -4.012 -0.772 2.195", "Ru 2.675 3.089 -2.195"]}, "notes_on_the_results": {"doubts": ["The two farthest sites differ by 0.045 eV, or 15% of the largest energy near the fault, so the reference is that uncertain."]}, "run_times": ["r²SCAN relaxation of the perfect crystal, in the DFT code (1 atoms): 14 s on 8 vCPUs (AMD EPYC).", "r²SCAN relaxation of a fault, with single points of it and of the perfect crystal, in the DFT code (16 atoms): 452 s on 16 vCPUs (AMD EPYC).", "a search of a guest's sites and forms on the learned potential PET-MAD (192 atoms): 87 s on 16 vCPUs (AMD EPYC).", "r²SCAN runs of the wide cell without a guest, in the DFT code, 2 runs (192 atoms): 257 to 582 s each on 16 vCPUs (AMD EPYC, Intel Xeon).", "r²SCAN relaxation and single point of a guest at one site, in the DFT code, 5 runs (192 atoms): 2,527 to 4,532 s each on 32 vCPUs (Intel Xeon).", "PBEsol search for the perfect crystal's volume, in the DFT code (1 atoms): 8 s on 8 vCPUs (AMD EPYC).", "PBEsol single points on r²SCAN's structures, in the DFT code, 4 runs (192 atoms): 1,650 to 3,557 s each on 16 vCPUs (Intel Xeon 6975P-C, Intel Xeon Platinum 8375C, Intel Xeon Platinum 8488C).", "RPBE search for the perfect crystal's volume, in the DFT code (1 atoms): 7 s on 8 vCPUs (AMD EPYC).", "RPBE single points on r²SCAN's structures, in the DFT code, 4 runs (192 atoms): 938 to 3,806 s each on 16 vCPUs (AMD EPYC 9755, Intel Xeon 6975P-C, Intel Xeon Platinum 8488C)."]}